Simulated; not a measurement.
{"formula": "ZrGa2Al", "space_group": "P4/mmm", "property": "optical response and colour of a metal", "method": {"name": "r²SCAN", "program": "dft", "known_error": "In our tests on 21 metals, its reflectance near 633 nm missed the measured one by 4 percentage points in the median, but by 19 to 28 in copper, TiN and AuAl₂, and in an earlier test by 38 in VN."}, "notes": ["The spectrum is that of independent particles, without local fields or spin–orbit coupling. The free electrons' damping isn't calculated, but taken as 0.1 eV. The transitions between bands are smeared by 0.1 eV, and their lifetimes, which would smooth peaks and dips, are left out.", "A reflectance is a flat surface's at normal incidence, and the colour is that of its mirror reflection in daylight. They and ε are means over polarisations. The film is free-standing and has that mean ε, and the sunlight is AM1.5G. The sphere is far smaller than the wavelength, and a value for a range is a mean over photon energy. The dip is the lowest clear local minimum from 390 to 750 nm, and its place is only rough.", "The lowest plasmon is taken as the first energy at which ε₁ rises through zero with an ε₂ under 2, or under 5 if that zero is sharp. The strongest peak of energy loss can lie far higher. Over 8 eV ε₁ often grazes zero, so the plasmon can be many eV wide, and another zero could have counted. Its energy hasn't been tested against measurement."], "caution": "The crystal's structure or ground state is in some doubt; see the notes after the results.", "values": {"unscreened_plasma_energy_of_free_electrons_eV": 7.23, "least_unscreened_plasma_energy_over_polarisations_eV": 6.94, "polarisation_of_plasmon_and_onset": "none, as they are those of the mean ε", "lowest_plasmon_eV": 15.44, "interband_onset_eV": null, "reflectance_percent": {"450 nm": 56, "550 nm": 49, "633 nm": 56, "650 nm": 57}, "permittivity_at_633_nm": {"ε1": -4.4, "ε2": 15}, "dip_in_reflectance": {"wavelength_nm": 540, "reflectance_percent": 49}, "interband_ε2": {"0.5 eV": 43, "0.75 eV": 32, "1 eV": 27, "1.25 eV": 25, "1.5 eV": 19, "2 eV": 14, "3 eV": 19, "5 eV": 13}, "plasmonic_quality_−ε1/ε2_at_633_nm": 0.3, "colour_CIELAB": {"L*": 76, "a*": 6, "b*": -5, "C*": 8}, "sunlight_absorbed_by_an_opaque_piece_percent": 33, "daylight_through_a_10_nm_film_percent": 27, "width_of_hyperbolic_range_eV": 0.0, "absorption_of_a_small_sphere_in_water_um2_per_um3": {"400 to 700 nm": 14, "700 to 1350 nm": 4.5}, "mean_interband_ε2_from_800_to_2500_nm": 28}, "structure": {"cell": {"a": 4.122, "c": 4.005}, "sites": [["Zr", "1a", 0, 0, 0], ["Ga", "2e", 0, 0.5, 0.5], ["Al", "1c", 0.5, 0.5, 0]], "relaxed_in": "r²SCAN", "starting_structure": "a calculated one from the Alexandria database"}, "ground_state": {"method": "r²SCAN", "program": "dft", "energy_above_hull_meV_per_atom": 75, "magnetic_order": "none"}, "notes_on_the_results": {"notes": ["The free electrons' plasma energy is 7.23 eV (7.4 across c and 6.9 along c). The mean ε₁ first rises through zero at 2.19 eV, but with an ε₂ of 15 that is too damped to count as a plasmon. The lowest zero that is sharp, or has little loss, is the plasmon at 15.44 eV.", "Up to 8 eV, the mean ε₂ of the transitions between bands has a local peak of 22 at 2.7 eV. It is already over 1 at 0.3 eV, the lowest energy that is looked at, so no onset is given. A clear window, in which it stays under 1 just above the plasmon, is looked for only where the plasmon lies under 5 eV.", "Between 0.5 and 5 eV, a small sphere of it in water absorbs with its most prominent peak at 2.08 eV, where its cross-section for each volume is 15 μm² per μm³ and ε is −1.9 + 15i. By 5 eV that cross-section has risen further, to 40. The sphere's plasmon needs ε₁ near −3.5 and a small ε₂.", "The remaining notes are on the crystal's structure and ground state.", "The crystal lies 75 meV per atom above another structure of this formula, one from our own calculations in space group I4/mmm."]}, "run_times": {"this_property": ["r²SCAN single point with independent-particle optics (4 atoms, 864 k-points, 48 bands, k·p interpolation between the k-points): 56 s on 4 vCPUs (Intel Xeon)."]}}